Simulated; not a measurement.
{"formula": "Pd7Ge2Bi", "space_group": "I4/mmm", "property": "orbital make-up of the electronic states", "method": {"name": "r²SCAN, with Löwdin's projections of the states", "program": "our DFT code", "known_error": "In our tests on 61 crystals, our DFT code and VASP agreed within 0.05 eV on a centre and 1 point on a share nine times in ten, but another choice of orbitals often changes a share by 10 to 60% of itself, and typically moves a centre by 0.1 eV, or by 0.3 for an early metal's d and 0.7 for a metal's p."}, "notes": ["Our DFT code projects the states on free atoms' orbitals, made orthogonal by Löwdin's method, and our own script averages over energy, so counts and shares are approximate.", "A shell's centre is the mean energy of the middle 80% of its filled states, over all its element's atoms, and its marks are the means around their 10% and 90% points. Its count includes its share of the bonds, so a formally empty shell has one too.", "Energies are from the Fermi level, and states are counted down to −12 eV, or −17 for Ge 4s, Ge 4p, Bi 6s and Bi 6p. A shell may have gaps between its marks, so its centre is a mean and needn't be a level. Weight in a distant band can pull a mark far out, and the centre too.", "Densities of states are of both spins, and are converged to about 5%, except beside narrow peaks and in dips. Those at the Fermi level are averaged over about 0.1 eV, so beside a steep edge they take in its tail.", "The rest of the states lies in shells that aren't named, such as most elements' outer s, or in no orbital, as between the atoms. Most metals' empty p shells aren't projected on, so their neighbours' counts and shares take in part of that weight.", "These states are calculated without spin–orbit coupling, which would split Bi 6p."], "values": {"filled_shells": {"Pd 4d": {"electrons_per_atom": 9.3, "centre_eV": -3.23, "lower_mark_eV": -5.2, "upper_mark_eV": -1.7}, "Ge 4s": {"electrons_per_atom": 1.4, "centre_eV": -9.62, "lower_mark_eV": -10.7, "upper_mark_eV": -2.7}, "Ge 4p": {"electrons_per_atom": 2.7, "centre_eV": -4.34, "lower_mark_eV": -6.0, "upper_mark_eV": -1.1}, "Bi 6s": {"electrons_per_atom": 1.7, "centre_eV": -11.33, "lower_mark_eV": -12.5, "upper_mark_eV": -3.1}, "Bi 6p": {"electrons_per_atom": 3.1, "centre_eV": -4.22, "lower_mark_eV": -6.1, "upper_mark_eV": -0.7}}, "states_at_the_fermi_level_per_eV_per_atom": 0.4, "mean_states_per_eV_per_atom_in_ranges_from_the_fermi_level": {"−1.5 to 0 eV": 0.45, "−0.3 to 0 eV": 0.35, "0 to 0.3 eV": 0.36, "0 to 1.5 eV": 0.4}, "shares_at_the_fermi_level_percent": {"Pd 4d": 44, "Ge 4p": 19, "Bi 6p": 17, "Ge 4s": 4, "Bi 6s": 2, "the rest": 15}, "states_at_the_fermi_level_per_eV_per_atom_of_its_element": {"Pd 4d": 0.25, "Ge 4s": 0.072, "Ge 4p": 0.37, "Bi 6s": 0.096, "Bi 6p": 0.65}}, "structure": {"cell": {"a": 4.049, "c": 20.405}, "sites": [["Pd", "2a", 0, 0, 0], ["Pd", "4d", 0, 0.5, 0.25], ["Pd", "8g", 0, 0.5, 0.1055], ["Ge", "4e", 0, 0, 0.1758], ["Bi", "2b", 0, 0, 0.5]], "relaxed_in": "r²SCAN", "starting_structure": "a calculated one from the Alexandria database"}, "ground_state": {"method": "r²SCAN", "program": "our DFT code", "energy_above_hull_meV_per_atom": 21, "magnetic_order": "none"}, "notes_on_the_results": {"notes": ["Within 1.5 eV of the Fermi level the density of states, per eV and atom and averaged over about 0.1 eV, is highest (1.00) at the lower end of that range. Within 1.5 eV of the Fermi level it is lowest (0.25) at −0.65 eV."]}, "run_times": {"this_property": ["Our DFT code, r²SCAN single point with density of states (10 atoms, 9×9×9 k-mesh, 17×17×17 k-mesh for the density of states): 47 s on 16 vCPUs (Intel Xeon)."]}}